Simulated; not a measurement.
{"formula": "Ca2NiPd3As4", "space_group": "P-4m2", "property": "band gap", "method": {"name": "HSE06, without phonons or spin–orbit coupling", "program": "dft", "known_error": "In our tests HSE06 closed several narrow gaps, of up to 0.3 eV, and an optical one of 0.75 eV. A zero can also be false where the real crystal has a lower symmetry."}, "structure": {"cell": {"a": 4.263, "c": 10.185}, "sites": [["Ca", "2g", 0, 0.5, 0.2431], ["Ni", "1a", 0, 0, 0], ["Pd", "1b", 0.5, 0.5, 0], ["Pd", "2g", 0, 0.5, 0.6342], ["As", "1c", 0.5, 0.5, 0.5], ["As", "1d", 0, 0, 0.5], ["As", "2g", 0, 0.5, 0.8745]], "relaxed_in": "r²SCAN", "starting_structure": "a calculated one from the Alexandria database"}, "values": {"band_gap_eV": 0.0}, "ground_state": {"method": "r²SCAN", "program": "dft", "energy_above_hull_meV_per_atom": 66, "band_gap_eV": 0.0, "magnetic_order": "none"}, "run_times": {"this_property": ["HSE06 single point with band energies (10 atoms, 147 k-points, bands at 8 k-points): 36 s on 16 vCPUs (AMD EPYC)."]}}